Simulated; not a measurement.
{"film": "amorphous Ga–Zn oxide (Ga:Zn = 1:5)", "defect": "one H in an oxygen vacancy", "method": "Plane-wave PAW DFT in VASP 6.6.1, with the potentials In_d, Ga_d_GW, Zn, O and H, at 450 eV, in a periodic amorphous cell of about 72 metal atoms, made self-consistent at the one k-point (¼, ¼, ¼). Each run begins with a rough one in PBEsol, which in a charged cell gives a BRMIX warning, as it starts from neutral atoms. Every run is a single point at a structure that r²SCAN relaxed in our DFT code, in a cell that a learned potential had quenched. A defect's structure is a minimum from a search about one site. It needn't be the lowest there, nor its charge the stable one. The cell has one defect for about 100 O, and a uniform background cancels any charge. Its O are matched to the perfect film's by the least movement, which also names any vacant site, and a distance from the defect is from the nearest of that site and its H. r²SCAN and LAK are meta-GGAs, and HSE06 is a screened hybrid. A hyperfine coupling, as ESR or ENDOR sees it, is between the cell's one unpaired electron and a nucleus, with the atoms at rest, scalar relativity and no spin–orbit coupling. It has an isotropic (Fermi contact) part and a dipolar one, and its principal values include both. The core's polarisation is included for O, and left out for the metals. The nuclear g-factors are 5.586 for ¹H, −0.758 for ¹⁷O, 1.231 for ¹¹⁵In, 1.344 for ⁶⁹Ga and 0.350 for ⁶⁷Zn, from PySCF's table. An atom's spin is that within its own sphere, so the atoms' spins add up to less than one, and H's small sphere holds only about 37% of a neutral H atom's. The spread is the share of the atoms over which the spin lies, by the participation ratio of their spins' sizes. The pattern's standard deviation is that in field of all the ESR lines together, resolved splittings included, from the couplings of all the cell's In, Ga and H, taken as those isotopes, over all directions, at a g of 2 and in a much greater field. It isn't one line's width, and where one nucleus gives most of it, ESR may see separate lines. In, Ga and Zn count as bonded to O within 2.65, 2.35 and 2.5 Å, and to H within 2.45, 2.2 and 2.25, and H to O within 1.3.", "film's_making": "The film is modelled by 7 cubic, periodic and stoichiometric cells of 150 atoms, with no surface and no hydrogen of their own. A learned potential cooled each from a melt, at 30 K/ps from 1,900 to 700 K, at no pressure. Most compositions were cooled more slowly, but those like this one then tend to crystallise. 1 more of this film's cells was dropped for beginning to crystallise. r²SCAN relaxed the cells to zero pressure, though a cube keeps a shear stress of about 1 GPa, and aged them: it put a vacancy (neutral, and +2) or a proton at each O, or a hydride beside each metal atom, relaxed, undid that and relaxed again, and kept any form that was over 0.04 eV lower with no O–O or metal–metal bond. A wider search can still find lower ones. A sputtered or ALD film isn't made so, and its structure may differ.", "known_errors": "Such a form is almost never the stable one, and many sites have none. Of about 2,100, 99% lay over the mean of the two neighbouring charges in HSE06, and a neutral H atom by 1.7 to 3.2 eV. In eight small radicals in r²SCAN, each element's largest principal values were on average within 3% of those of PySCF with all electrons. In another, whose spin lies in a p orbital of O, r²SCAN's isotropic part there was 50% too large, and HSE06's 4%. At a Zn with spin in its d shell, the core's term that is left out can exceed the isotropic coupling. In six defects' cells in r²SCAN, four k-points moved the largest isotropic coupling by at most 3%, though in three the gap closed, so a larger cell, which wasn't tried, might not hold the electron so. LAK's and HSE06's values are at r²SCAN's structure, and would differ at their own. No second code has repeated a film.", "lab_check": "Against the largest principal values at ten nuclei, of interstitial Zn in ZnSe, H in CaF₂, muonium in MgO and the radicals ZnH, GaO and InO, HSE06's median miss was 5%, with eight within 30%, which passes our bars of 15% and three quarters. r²SCAN's was 5%, and LAK's 6%. But the only Ga and In among them, in GaO and InO, were 46 and 68% too small in HSE06, 30 and 44% in r²SCAN, and 10 and 12% in LAK. We found no measured coupling of a vacancy, or in a film.", "series": "Hyperfine couplings: single H atoms in oxygen vacancies in amorphous Ga–Zn oxide (Ga:Zn = 1:5)", "cell": {"name": "cell 1, site 86", "atoms_with_no_defect": "Ga12 Zn60 O78", "side_Å": 12.43, "film's_density_g/cm³": 5.27}, "charge": "0", "hydrogen_is": "H on metal", "metals_about_the_vacant_site_in_the_perfect_film": "Ga2Zn", "atoms_within_4_Å_of_the_defect_or_described_below,_by_their_numbers_in_this_cell,_xyz_in_Å": "the vacant site: 0.01 0.40 0.96; H 149: 0.00 0.00 0.00; Ga 8: -1.54 0.33 0.05; Zn 54: 1.74 0.20 0.19; Ga 0: 0.28 1.25 2.54; Zn 70: -0.07 -1.64 -1.57; O 143: 1.75 -1.52 -0.76; O 97: -2.05 -0.83 -1.35; O 75: -2.54 -0.62 1.25; O 82: 2.63 -0.13 1.92; O 118: -2.10 2.03 -0.11; O 127: 2.13 1.93 -0.57; O 136: 0.21 -0.44 -3.01; O 95: -1.11 2.46 2.93; O 88: 0.46 0.22 4.04; O 119: 1.72 2.48 2.66; O 79: 0.88 -2.57 2.31; Zn 43: 1.66 -1.20 3.44; Zn 58: 1.86 -2.82 0.75; Zn 22: -2.51 2.89 1.66; Zn 62: 2.18 3.30 0.89; Zn 39: -3.31 -1.85 -0.19; Ga 2: -3.13 -0.66 2.93; O 135: -0.53 -3.52 -1.56; Zn 55: -1.81 2.99 -1.83; Ga 3: -0.87 0.25 5.30; Zn 14: -1.91 3.34 4.77", "about_this_form": ["In r²SCAN this form's highest filled level lies over the conduction edge or within 0.3 eV of it, so in a larger cell the band may take its electrons."], "electrons": "one more than O²⁻, OH⁻, H⁻ and H₂ need", "spin's_spread": {"r²SCAN": 0.031, "LAK": 0.031, "HSE06": 0.027}, "atom_with_the_most_spin_in_its_sphere": {"r²SCAN": "Ga 0", "LAK": "Ga 0", "HSE06": "Ga 0"}, "nuclei,_which_are_any_H_and_the_atoms_with_the_most_spin_or_contact_density": [{"nucleus": "¹H of atom 149", "neighbours_(and_how_many_O_each_metal_has)": "Ga at 1.58 Å (3 O), Zn at 1.76 Å (3 O); nearest O at 2.44 and 2.60 Å", "spin_in_s,_p_and_d": {"r²SCAN": "0.026 0.001 0.000", "LAK": "0.027 0.001 0.000", "HSE06": "0.025 0.001 0.000"}, "isotropic_coupling_MHz": {"r²SCAN": 106, "LAK": 110, "HSE06": 98}, "principal_values_MHz": {"r²SCAN": [101, 102, 114], "LAK": [105, 106, 118], "HSE06": [93, 94, 108]}}, {"nucleus": "⁶⁹Ga of atom 0", "neighbours": "O at 1.83, 1.89 and 1.89 Å; nearest metal Zn at 2.73 Å", "from_the_defect_Å": 1.82, "in_the_perfect_film": "O at 1.80, 1.82, 1.86 and 1.87 Å; nearest metal Zn at 2.72 Å", "moved_from_there_Å": 0.03, "spin_in_s,_p_and_d": {"r²SCAN": "0.148 0.128 0.000", "LAK": "0.158 0.131 -0.003", "HSE06": "0.158 0.133 0.003"}, "isotropic_coupling_MHz": {"r²SCAN": 2900, "LAK": 3129, "HSE06": 3072}, "principal_values_MHz": {"r²SCAN": [2821, 2822, 3057], "LAK": [3044, 3044, 3300], "HSE06": [2987, 2988, 3240]}}, {"nucleus": "¹⁷O of atom 95", "neighbours_(and_how_many_O_each_metal_has)": "Ga at 1.89 Å (3 O), Zn at 1.94 Å (4 O), Zn at 2.08 Å (4 O), Zn at 2.18 Å (4 O)", "from_the_defect_Å": 3.07, "in_the_perfect_film": "Ga at 1.86 Å (4 O), Zn at 1.93 Å (4 O), Zn at 2.10 Å (4 O), Zn at 2.19 Å (4 O)", "moved_from_there_Å": 0.04, "spin_in_s,_p_and_d": {"r²SCAN": "0.007 0.051 0.000", "LAK": "0.007 0.056 0.000", "HSE06": "0.007 0.052 0.000"}, "isotropic_coupling_MHz": {"r²SCAN": -60.0, "LAK": -61.3, "HSE06": -62.5}, "principal_values_MHz": {"r²SCAN": [-49.3, -49.6, -81.1], "LAK": [-50.7, -50.9, -82.4], "HSE06": [-51.0, -51.8, -84.7]}}, {"nucleus": "¹⁷O of atom 119", "neighbours_(and_how_many_O_each_metal_has)": "Ga at 1.89 Å (3 O), Zn at 2.01 Å (4 O), Zn at 2.03 Å (4 O), Zn at 2.03 Å (4 O)", "from_the_defect_Å": 3.18, "in_the_perfect_film": "Ga at 1.87 Å (4 O), Zn at 2.01 Å (4 O), Zn at 2.03 Å (4 O), Zn at 2.06 Å (4 O)", "moved_from_there_Å": 0.08, "spin_in_s,_p_and_d": {"r²SCAN": "0.005 0.050 0.000", "LAK": "0.005 0.053 0.000", "HSE06": "0.006 0.052 0.000"}, "isotropic_coupling_MHz": {"r²SCAN": -48.3, "LAK": -48.7, "HSE06": -48.6}, "principal_values_MHz": {"r²SCAN": [-37.6, -38.1, -69.3], "LAK": [-38.3, -38.9, -68.9], "HSE06": [-37.2, -37.8, -70.7]}}, {"nucleus": "⁶⁹Ga of atom 8", "neighbours": "O at 1.80, 1.83 and 1.89 Å; H at 1.58 Å; nearest metal Zn at 2.82 Å", "from_the_defect_Å": 1.58, "in_the_perfect_film": "O at 1.80, 1.81, 1.83 and 1.87 Å; nearest metal Zn at 2.82 Å", "moved_from_there_Å": 0.19, "spin_in_s,_p_and_d": {"r²SCAN": "0.001 0.006 0.009", "LAK": "0.000 0.004 0.009", "HSE06": "0.001 0.007 0.009"}, "isotropic_coupling_MHz": {"r²SCAN": 24.3, "LAK": 5.0, "HSE06": 18.4}, "principal_values_MHz": {"r²SCAN": [15.5, 18.5, 39.0], "LAK": [-2.1, -3.5, 20.6], "HSE06": [9.1, 13.0, 33.1]}}, {"nucleus": "⁶⁷Zn of atom 54", "neighbours": "O at 1.93, 1.96 and 1.98 Å; H at 1.76 Å; nearest metal Ga at 2.97 Å", "from_the_defect_Å": 1.76, "in_the_perfect_film": "O at 1.94, 1.95, 1.96 and 2.02 Å; nearest metal Zn at 3.02 Å", "moved_from_there_Å": 0.05, "spin_in_s,_p_and_d": {"r²SCAN": "-0.002 0.001 0.009", "LAK": "-0.003 0.000 0.010", "HSE06": "-0.001 0.002 0.009"}, "isotropic_coupling_MHz": {"r²SCAN": -8.3, "LAK": -10.2, "HSE06": -6.5}, "principal_values_MHz": {"r²SCAN": [-5.6, -8.5, -10.8], "LAK": [-7.4, -10.5, -12.8], "HSE06": [-3.6, -6.8, -9.1]}}, {"nucleus": "⁶⁷Zn of atom 14", "neighbours": "O at 1.94, 2.03, 2.05 and 2.18 Å; nearest metal Zn at 2.94 Å", "from_the_defect_Å": 5.17, "in_the_perfect_film": "O at 1.94, 2.02, 2.04 and 2.19 Å; nearest metal Zn at 2.95 Å", "moved_from_there_Å": 0.03, "spin_in_s,_p_and_d": {"r²SCAN": "0.003 0.002 0.002", "LAK": "0.002 0.002 0.002", "HSE06": "0.002 0.002 0.002"}, "isotropic_coupling_MHz": {"r²SCAN": 12.3, "LAK": 9.9, "HSE06": 9.7}, "principal_values_MHz": {"r²SCAN": [11.6, 11.8, 13.5], "LAK": [9.2, 9.4, 11.2], "HSE06": [9.0, 9.1, 10.8]}}, {"nucleus": "⁶⁹Ga of atom 3", "neighbours": "O at 1.83, 1.83, 1.89 and 1.90 Å; nearest metal Ga at 3.15 Å", "from_the_defect_Å": 4.43, "in_the_perfect_film": "O at 1.83, 1.83, 1.88 and 1.90 Å; nearest metal Ga at 3.12 Å", "moved_from_there_Å": 0.03, "spin_in_s,_p_and_d": {"r²SCAN": "0.003 0.001 0.000", "LAK": "0.002 0.001 0.000", "HSE06": "0.002 0.001 0.000"}, "isotropic_coupling_MHz": {"r²SCAN": 52.5, "LAK": 42.0, "HSE06": 42.8}, "principal_values_MHz": {"r²SCAN": [51.0, 51.4, 55.0], "LAK": [40.4, 40.9, 44.6], "HSE06": [41.3, 41.7, 45.4]}}], "ESR_pattern's_standard_deviation_mT": {"whole": {"r²SCAN": 116.0, "LAK": 125.1, "HSE06": 122.8}, "without_the_nucleus_that_adds_most": {"r²SCAN": 3.1, "LAK": 2.7, "HSE06": 2.6}}, "run_times": ["r²SCAN single point with spin, and hyperfine couplings, in VASP (150 atoms): 753 s on 16 vCPUs (Intel Xeon).", "LAK single point with spin, and hyperfine couplings, in VASP (150 atoms): 1,227 s on 16 vCPUs (AMD EPYC).", "HSE06 single point with spin, and hyperfine couplings, in VASP (150 atoms): 2,561 s on 32 vCPUs (AMD EPYC)."]}